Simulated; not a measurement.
{"material": "amorphous SiO₂/largely crystalline HfO₂ with an oxide layer of 75% Sm and 25% Ga", "family": "dipole layers between amorphous silica and largely crystalline hafnia", "design": {"dopant": "Sm", "codopant": "Ga", "share": 25}, "added_cations_1e14_per_cm2": {"Ga": 1.81, "Sm": 5.44}, "method": "Learned potentials made this structure. NEP89 quenched the two films, and PET-MAD relaxed them, and then, with every mass set to 25 u, melted the middle of the stack at 5000 K, held it at 3200 K for 4.5 ps, cooled it to 1400 K in 9 ps and then to 100 K, and relaxed it. r²SCAN in our DFT code at 500 eV (PAW, Γ point, dipole correction) then relaxed it for up to 12 steps, towards 0.12 eV/Å. Atoms tagged 0 stayed where the potentials put them, and those tagged 2 moved as one body. The undoped stacks' and crystalline oxides' values were calculated beforehand in our DFT code, with the same PAW files. A threshold shift is the vacuum step of a blank, which is the same stack with a layer of HfO₂, less this stack's. The learned potential is poor for open 4f shells, so it melted Y in place of Sm, and only the DFT relaxation tells the two apart. There Sm is trivalent, with its 4f electrons held in the core, so their levels are left out of the gap.", "check_against_measurements": "This method missed its check: for six elements, differences between mean shifts were 0.32 V off, where 0.25 was allowed and predicting no change gives 0.44. That supports a large change's direction, and not its size. The other quantities are unchecked. No measured shift was compared for Ga. No measured shift was compared for Sm.", "limits": "There is no silicon channel, gate metal or fixed charge, and the layer was put at the interface by hand. The potentials have no explicit long-range electrostatics. PET-MAD's energies favour large dipoles more than r²SCAN's do, so it probably exaggerates differences between layers. The slab's free faces can set its gap. The melt's height is fixed by an assumed volume for each oxide, which the added thickness mostly repeats.", "note": "This is one small glass. Its step scatters from glass to glass by 0.6 to 1.2 V, depending on the layer, so only the mean of many is a prediction. A state's shares are as our DFT code divides it among the atoms, and another division would give other shares.", "caution": "Some of these results are doubtful; see the notes after them.", "zero_of_the_shifts": "The blank only adds HfO₂ to HfO₂, which should shift nothing, yet its vacuum step lies 0.26 ± 0.05 V from that of the stack with no layer, for an unknown cause. So the zero of these shifts is unsure by about that much, and those from the blank were mostly more negative than the measured ones.", "threshold_shift_of_all_cells_V": {"mean": -0.354, "standard_error": 0.072, "cells": 126, "mean_from_the_stack_with_no_layer": -0.102}, "r2SCAN": {"vacuum_step_hafnia_less_silica_eV": -1.894, "slab_gap_eV": 4.024, "highest_filled_state_shares": {"O": 0.95, "Si": 0.02, "Hf": 0.02, "Ga": 0.0, "Sm": 0.01}, "lowest_empty_state_shares": {"O": 0.39, "Si": 0.0, "Hf": 0.61, "Ga": 0.0, "Sm": 0.0}, "threshold_shift_V": 0.604, "largest_force_left_eV_per_angstrom": 0.674, "dopants": {"Ga": {"effective_coordination_number": 3.88, "oxygen_bond_angstrom": 1.857, "share_of_its_oxygens_on_Si": 0.29, "share_of_its_oxygens_on_Hf": 0.43}, "Sm": {"effective_coordination_number": 5.3, "oxygen_bond_angstrom": 2.32, "share_of_its_oxygens_on_Si": 0.26, "share_of_its_oxygens_on_Hf": 0.7}}, "Si_O_Si_bridges": 43, "oxygens_on_one_Si": 10, "O_O_bonds": 0}, "structure_from_the_learned_potentials": {"cell_angstrom": [10.5, 10.5, 29.0], "elements": "O O O Si O Si Si Si Si O O O Si O O Si O O Si O Si O O Si O Si O Si O Si O O O O O Si O O Si O Si O O O O O O Si O O O O O O O Si O Si Si Si Si O Si O O O O O Si O O O O Hf O Hf Hf O O O O O O O O O Hf Hf O O O Hf O Hf O O O O Hf O Hf O O O Hf O Hf Hf O O O O Hf Hf Hf O Hf Hf O Hf O O O Hf Hf Hf O O O Hf O Hf O O O O O O O O Hf O O O O Ga Sm Sm O Ga Sm O O O O O O O O O Sm Sm O Sm", "tags": "10100111100101111100001100001000111111010101001000010001111010110101010022122122122221112121112222212211211121221221111211112212122111212111122211111111111111111111", "positions_angstrom": [[3.0, 5.414, 9.99], [8.64, 5.703, 7.555], [1.934, 9.702, 9.138], [5.654, 4.928, 6.745], [6.681, 10.021, 8.854], [5.384, 0.445, 8.82], [0.47, 4.031, 11.915], [4.122, 5.096, 11.107], [1.661, 4.856, 9.272], [6.353, 4.644, 8.191], [8.553, 8.902, 7.436], [0.498, 2.427, 12.197], [1.719, 0.686, 8.536], [7.132, 3.88, 12.407], [7.615, 6.283, 11.75], [9.122, 10.183, 11.616], [4.346, 9.742, 8.329], [0.224, 10.4, 11.865], [2.967, 1.622, 5.966], [2.766, 3.223, 5.656], [8.082, 9.222, 8.934], [2.188, 3.916, 8.024], [7.749, 7.864, 9.763], [1.257, 1.144, 11.541], [8.873, 7.211, 5.408], [7.969, 4.474, 8.401], [9.904, 9.843, 5.395], [2.728, 4.519, 6.609], [9.603, 4.623, 12.55], [0.227, 0.651, 5.936], [0.451, 7.987, 6.777], [4.494, 1.259, 5.473], [4.164, 6.335, 12.186], [8.98, 10.144, 9.976], [8.157, 4.411, 9.985], [3.232, 8.766, 8.97], [1.484, 1.488, 9.946], [5.962, 8.313, 11.803], [8.563, 2.838, 6.014], [8.598, 8.7, 12.125], [8.208, 5.837, 5.984], [5.034, 1.067, 10.25], [2.876, 1.287, 7.561], [1.982, 9.23, 15.175], [8.455, 3.114, 7.627], [5.592, 3.574, 5.879], [1.658, 4.778, 12.65], [9.53, 8.482, 6.223], [0.432, 0.506, 7.552], [6.58, 5.996, 5.937], [1.726, 0.815, 5.274], [3.68, 8.28, 10.472], [4.114, 5.325, 6.87], [0.811, 6.047, 8.563], [7.326, 1.817, 5.598], [7.456, 7.817, 11.362], [3.788, 8.629, 13.263], [3.105, 8.095, 14.702], [4.369, 7.921, 11.898], [1.43, 6.865, 7.311], [7.096, 4.894, 11.12], [1.761, 5.754, 6.16], [8.304, 4.41, 13.494], [0.622, 4.2, 10.305], [8.563, 4.352, 5.328], [5.639, 5.125, 10.511], [5.712, 1.647, 7.712], [3.951, 3.674, 11.751], [5.797, 2.002, 6.141], [8.289, 0.702, 12.566], [2.737, 7.598, 7.942], [9.898, 2.016, 5.632], [8.218, 2.956, 21.912], [9.692, 9.955, 23.297], [3.411, 2.912, 14.349], [9.694, 2.955, 23.297], [1.855, 8.204, 22.194], [6.934, 8.218, 20.098], [0.488, 4.703, 23.664], [2.968, 6.454, 21.909], [9.577, 1.216, 19.366], [5.689, 6.456, 21.715], [8.547, 1.206, 23.725], [3.296, 4.705, 23.723], [8.216, 6.458, 21.913], [3.964, 3.26, 18.602], [5.599, 2.735, 19.603], [2.324, 4.69, 14.507], [0.487, 8.205, 23.667], [3.5, 4.686, 16.288], [5.688, 9.955, 21.716], [5.778, 9.96, 19.657], [1.528, 4.691, 20.02], [0.092, 6.35, 19.537], [0.441, 2.954, 21.709], [5.736, 1.204, 23.672], [2.97, 2.955, 21.908], [8.547, 8.207, 23.726], [4.442, 2.954, 23.299], [3.655, 1.279, 16.559], [7.105, 1.206, 22.201], [3.294, 1.206, 23.722], [4.486, 8.501, 19.26], [9.621, 8.197, 19.645], [7.106, 4.706, 22.199], [5.916, 1.787, 14.196], [5.509, 6.689, 19.563], [0.398, 9.87, 19.528], [0.439, 9.954, 21.71], [3.843, 6.062, 18.781], [0.439, 6.455, 21.71], [8.548, 4.708, 23.724], [8.218, 8.199, 18.126], [7.103, 8.206, 22.202], [1.857, 4.703, 22.194], [1.561, 1.218, 20.101], [2.553, 4.707, 18.035], [2.808, 1.373, 18.35], [8.301, 0.721, 15.785], [4.439, 9.954, 23.3], [1.6, 8.186, 20.009], [6.654, 2.481, 17.905], [9.427, 4.507, 19.694], [7.886, 4.614, 18.016], [1.856, 1.205, 22.193], [9.692, 6.455, 23.297], [1.325, 6.374, 17.925], [5.736, 4.704, 23.669], [1.427, 2.895, 18.037], [4.439, 6.454, 23.299], [5.691, 2.954, 21.715], [8.213, 1.101, 17.828], [9.15, 3.049, 17.356], [6.994, 9.967, 18.067], [3.294, 8.205, 23.721], [1.877, 10.056, 18.109], [0.487, 1.206, 23.664], [6.923, 1.208, 20.122], [6.566, 4.706, 16.54], [6.546, 4.686, 19.726], [0.149, 2.934, 19.625], [2.967, 9.955, 21.91], [8.216, 9.956, 21.913], [5.735, 8.205, 23.674], [4.271, 7.934, 15.863], [10.064, 2.832, 15.704], [6.526, 6.776, 15.662], [5.006, 3.012, 15.958], [6.554, 6.933, 17.898], [7.687, 1.434, 14.139], [9.926, 9.66, 15.595], [8.246, 8.183, 16.082], [4.414, 0.956, 19.517], [9.044, 6.276, 18.031], [7.795, 5.634, 14.359], [8.632, 3.068, 14.439], [0.743, 4.16, 15.468], [2.362, 6.688, 14.572], [0.398, 1.204, 15.4], [2.61, 0.883, 12.412], [2.857, 8.032, 17.916], [2.42, 0.949, 14.732], [9.655, 9.819, 17.707], [4.664, 1.842, 12.227]]}, "structure_after_r2SCAN": {"cell_angstrom": [10.5, 10.5, 29.0], "elements": "O O O Si O Si Si Si Si O O O Si O O Si O O Si O Si O O Si O Si O Si O Si O O O O O Si O O Si O Si O O O O O O Si O O O O O O O Si O Si Si Si Si O Si O O O O O Si O O O O Hf O Hf Hf O O O O O O O O O Hf Hf O O O Hf O Hf O O O O Hf O Hf O O O Hf O Hf Hf O O O O Hf Hf Hf O Hf Hf O Hf O O O Hf Hf Hf O O O Hf O Hf O O O O O O O O Hf O O O O Ga Sm Sm O Ga Sm O O O O O O O O O Sm Sm O Sm", "tags": "10100111100101111100001100001000111111010101001000010001111010110101010022122122122221112121112222212211211121221221111211112212122111212111122211111111111111111111", "positions_angstrom": [[2.942, 5.257, 10.108], [8.64, 5.703, 7.555], [2.0, 9.723, 9.15], [5.654, 4.928, 6.745], [6.681, 10.021, 8.854], [5.368, 0.42, 8.743], [0.376, 3.84, 11.781], [4.092, 5.039, 11.206], [1.621, 4.815, 9.26], [6.353, 4.644, 8.191], [8.553, 8.902, 7.436], [0.649, 2.274, 12.173], [1.719, 0.686, 8.536], [7.043, 3.638, 12.424], [7.324, 6.18, 11.712], [9.257, 9.987, 11.543], [4.376, 9.722, 8.163], [0.358, 10.214, 11.793], [2.967, 1.622, 5.966], [2.766, 3.223, 5.656], [8.082, 9.222, 8.934], [2.188, 3.916, 8.024], [7.738, 7.835, 9.738], [1.338, 1.002, 11.428], [8.873, 7.211, 5.408], [7.969, 4.474, 8.401], [9.904, 9.843, 5.395], [2.728, 4.519, 6.609], [9.403, 4.213, 12.256], [0.227, 0.651, 5.936], [0.451, 7.987, 6.777], [4.494, 1.259, 5.473], [4.454, 6.414, 11.966], [9.08, 10.04, 9.925], [8.116, 4.369, 9.986], [3.284, 8.792, 8.882], [1.408, 1.504, 9.884], [6.067, 8.461, 11.795], [8.563, 2.838, 6.014], [8.744, 8.483, 12.069], [8.208, 5.837, 5.984], [4.929, 1.03, 10.138], [2.876, 1.287, 7.561], [1.864, 8.453, 14.983], [8.455, 3.114, 7.627], [5.592, 3.574, 5.879], [1.347, 4.731, 12.626], [9.53, 8.482, 6.223], [0.432, 0.506, 7.552], [6.58, 5.996, 5.937], [1.726, 0.815, 5.274], [3.809, 8.329, 10.358], [4.114, 5.325, 6.87], [0.811, 6.047, 8.563], [7.326, 1.817, 5.598], [7.471, 7.733, 11.329], [3.733, 8.545, 13.139], [3.195, 7.625, 14.46], [4.494, 8.007, 11.77], [1.43, 6.865, 7.311], [7.028, 4.688, 11.144], [1.761, 5.754, 6.16], [8.356, 3.991, 13.437], [0.555, 4.063, 10.187], [8.563, 4.352, 5.328], [5.517, 4.551, 10.568], [5.712, 1.647, 7.712], [3.819, 3.898, 12.303], [5.797, 2.002, 6.141], [8.4, 0.516, 12.406], [2.737, 7.598, 7.942], [9.898, 2.016, 5.632], [8.167, 2.247, 21.546], [9.641, 9.246, 22.931], [3.443, 2.265, 14.163], [9.642, 2.246, 22.931], [1.803, 7.496, 21.828], [6.873, 7.533, 19.747], [0.436, 3.994, 23.299], [2.916, 5.746, 21.543], [9.548, 0.516, 19.127], [5.637, 5.748, 21.35], [8.495, 0.497, 23.36], [3.244, 3.996, 23.358], [8.165, 5.749, 21.547], [3.957, 2.561, 18.12], [5.535, 2.053, 19.256], [2.525, 4.128, 14.135], [0.436, 7.497, 23.302], [3.654, 4.229, 15.926], [5.636, 9.246, 21.35], [5.695, 9.256, 19.303], [1.489, 3.963, 19.618], [0.065, 5.672, 19.19], [0.39, 2.245, 21.343], [5.685, 0.496, 23.306], [2.919, 2.246, 21.543], [8.496, 7.498, 23.36], [4.39, 2.245, 22.933], [3.682, 0.474, 16.273], [7.054, 0.497, 21.835], [3.243, 0.497, 23.356], [4.424, 7.792, 18.926], [9.573, 7.515, 19.343], [7.055, 3.997, 21.833], [6.05, 1.408, 13.977], [5.385, 5.972, 19.221], [0.334, 9.194, 19.194], [0.387, 9.245, 21.344], [3.753, 5.313, 18.431], [0.388, 5.747, 21.344], [8.497, 3.999, 23.359], [8.145, 7.523, 17.858], [7.052, 7.498, 21.836], [1.806, 3.994, 21.828], [1.535, 0.542, 19.756], [2.441, 4.006, 17.515], [2.775, 0.668, 18.008], [8.284, 0.153, 15.565], [4.387, 9.246, 22.934], [1.544, 7.477, 19.658], [6.695, 1.874, 17.633], [9.387, 3.856, 19.419], [7.872, 3.967, 17.74], [1.804, 0.496, 21.827], [9.641, 5.747, 22.931], [1.239, 5.662, 17.548], [5.685, 3.995, 23.304], [1.395, 2.156, 17.659], [4.388, 5.745, 22.934], [5.64, 2.245, 21.349], [8.187, 0.417, 17.606], [9.247, 2.401, 17.186], [6.933, 9.304, 17.747], [3.243, 7.496, 23.356], [1.768, 9.402, 17.769], [0.436, 0.497, 23.299], [6.875, 0.514, 19.753], [6.678, 4.049, 16.186], [6.488, 3.996, 19.423], [0.109, 2.272, 19.25], [2.915, 9.246, 21.544], [8.164, 9.247, 21.547], [5.684, 7.496, 23.309], [4.345, 7.613, 15.62], [10.315, 2.303, 15.589], [6.394, 6.195, 15.357], [5.046, 2.384, 15.828], [6.508, 6.197, 17.617], [7.808, 1.064, 14.028], [9.864, 8.987, 15.243], [8.126, 7.604, 15.827], [4.366, 0.288, 19.203], [9.018, 5.622, 17.717], [8.023, 5.259, 14.256], [8.812, 2.663, 14.329], [1.055, 3.632, 15.456], [2.869, 6.106, 14.168], [0.424, 0.627, 15.137], [2.755, 0.679, 12.091], [2.775, 7.367, 17.488], [2.486, 0.215, 14.38], [9.572, 9.159, 17.435], [4.79, 1.887, 12.147]]}, "notes_on_the_results": {"known_limit": "Where our DFT code holds a lanthanide's 4f shell in the core, it uses pslibrary's PAW files with an added f projector. That projector was set by agreement with VASP, so a repeat in VASP isn't wholly independent. "}, "run_times": ["melt and quench of 2 cells with the learned potential PET-MAD, 64 runs (164 atoms): 3,313 to 5,301 s each on 4 vCPUs (AMD EPYC, Intel Xeon).", "r²SCAN relaxation in our DFT code, 128 runs (164 atoms): 157 to 1,051 s each on 16 vCPUs (AMD EPYC, Intel Xeon).", "HSE06 single point in our DFT code, 4 runs (164 atoms): 526 to 1,251 s each on 16 vCPUs (AMD EPYC, Intel Xeon)."]}